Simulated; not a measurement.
{"formula": "ZrSiO4", "space_group": "I4_1/amd", "property": "point defect", "of": {"defect": "Al on Zr's site"}, "method": {"name": "HSE06 supercell at one k-point, with the atoms relaxed from where r²SCAN left them after a search in PBEsol, and corrected for its size, with r²SCAN's changes of energy in a larger supercell of 252 atoms", "program": "VASP 6.6.1, with our DFT code for the band gap and the permittivities, and pydefect 0.10.1 for the correction", "known_error": "Only two deep acceptors' levels were checked, which were 0.06 and 0.13 eV deeper than measured; it binds localised holes less deeply than our study in r²SCAN, by up to 2 eV in the widest gaps; those tests had no larger supercell and no relaxation in the hybrid."}, "notes": ["Charges from +1 to −1 were calculated, in a supercell of 96 atoms whose images lie 11.1 Å apart. There, at one mean-value k-point, away from Γ, VASP relaxed twelve defect structures with PBEsol, and then, with r²SCAN, the best at each charge that the defect held. A relaxation stops, often at its first step in the second functional, once it is predicted to gain under 4 meV more in the first or 8 meV in the second, and that gain is counted. One that runs out of steps may have up to 50 meV left. The size correction (after Kumagai and Oba) uses a static permittivity of 11.9 to 12.6 by axis.", "This Al has no valence electron left to give once the defect's charge is −1, so at +1 the further holes are on the host's atoms, some of which may have formed a new bond. Only the nearest neighbours are listed, so longer bonds may be left out.", "The remaining notes are on the crystal's structure and ground state.", "The gap in r²SCAN is typically 20 to 30% too narrow, by our tests."], "caution": "Some of these results are doubtful; see the notes after them.", "values": {"host_band_gap_eV": 6.45, "stable_charges": [1, -1], "transition_levels": [{"charges": "+1/-1", "above_valence_band_eV": 0.99, "below_conduction_band_eV": 5.45}]}, "structure": {"origin_choice": 2, "cell": {"a": 6.624, "c": 5.989}, "sites": [["Zr", "4a", 0, 0.75, 0.125], ["Si", "4b", 0, 0.25, 0.375], ["O", "16h", 0, 0.066, 0.1959]], "relaxed_in": "r²SCAN", "starting_structure": "a measured one from the Crystallography Open Database"}, "ground_state": {"method": "r²SCAN", "program": "our DFT code", "energy_above_hull_meV_per_atom": 0, "magnetic_order": "none"}, "notes_on_the_results": {"notes": ["VASP then relaxed the perfect cell and four of the defect's structures in HSE06, on the same lattice. The perfect cell's atoms moved by up to 0.01 Å, which gained 0.01 eV, and the defect's structures were given the same moves beforehand. The valence-band top is the perfect cell's highest level, moved by r²SCAN's step from its k-point to the true top, and the gap of 6.4 eV is HSE06's by our DFT code.", "With r²SCAN, VASP also relaxed the states that are stable or nearly so in a larger supercell, of 252 atoms whose images lie 14.5 Å apart, and corrected them likewise. That changed their energies by −0.03 eV at +1, −0.09 eV at 0 and −0.11 eV at −1. HSE06 wasn't run in that cell, and its energies at those charges are given the same changes.", "As the Fermi level rises through the gap, the defect's charge goes from +1 to −1. (+1/−1) lies 0.99 eV above the valence-band top and 5.45 eV below the conduction-band bottom. It takes more than one electron at once (negative U), and there the charge 0 lies 0.19 eV higher.", "Counting from the valence-band top, the study from r²SCAN's energies, in the same gap, has (+1/0) unsettled at 0.48 eV; (0/−1) at 1.26 eV. That study's energy at a charge of 0 isn't plain r²SCAN's, whose self-interaction tends to spread a carrier. The trapped hole's energy is taken from its orbital, as calculated in the same structure without that carrier.", "At a charge of −1, it has 6 O at 1.97 to 2.18 Å, where Zr had 8 O at 2.14 to 2.27 Å (of which 2 O are now 2.48 to 2.56 Å away). At a charge of +1, it has 6 O at 1.87 to 2.17 Å, where Zr had 8 O at 2.14 to 2.27 Å (of which 2 O are now 2.70 to 2.93 Å away), and lies 0.5 Å off the site, and one O atom has moved 1.0 Å off its site.", "The defect's own relaxation in HSE06 gained 0.05 eV at +1, 0.02 eV at 0 and 0.02 eV at −1. With self-interaction taken out, the study in r²SCAN traps a hole 1.26 eV from the valence-band top, at a charge of 0. Methods can differ by half an eV or more on such a carrier, even on one structure.", "The following capture's numbers are only for information, and aren't settled, since one of its two states isn't counted as stable. At a charge of 0 the defect can capture an electron from the conduction-band bottom, which frees 5.64 eV. The atoms then move, by 3.4 amu^½ Å in mass-weighted distance, and give 1.25 eV to phonons, so the emission peaks at 4.39 eV. Of that relaxation, 0.33 eV is the correction for the cell's size, mostly for the ions' polarisation beyond it. The motion and its forces are only those within the cell. By the forces that set off that motion, the phonons' mean energy is 76 meV, and so the Huang–Rhys factor is 16. That makes the band 0.73 eV wide at half its height in the cold, and 0.77 eV at 300 K. The two states' parabolas cross 3.9 eV up, which is the classical barrier to capture without light. Any error in HSE06's gap passes into these energies. This capture is at the level (0/−1), 0.80 eV above the valence-band top and 5.64 eV below the conduction-band bottom. That isn't among the levels above, since the state at a charge of 0 misses being stable by 0.19 eV where it comes nearest. In that state, with one unpaired electron and 67% of the atoms' spin on one O, it has 6 O at 1.92 to 2.10 Å, where Zr had 8 O at 2.14 to 2.27 Å (of which 2 O are now 2.54 to 2.90 Å away), and lies 0.3 Å off the site.", "HSE06 often makes so wide a gap too narrow, by a few tenths of an eV or, in the widest, by over 2 eV, so levels may lie further from one edge or both than is given, and one just inside the true gap may be missed."]}, "run_times": {"this_property": ["Our DFT code, r²SCAN single point (12 atoms, 4×4×4 k-mesh): 5 s on 4 vCPUs (AMD EPYC).", "Our DFT code, HSE06 single point with band energies (12 atoms, 45 k-points, bands at 5 k-points): 21 s on 16 vCPUs (AMD EPYC).", "Our DFT code, r²SCAN single point with band energies (12 atoms, 192 k-points, bands at 4 k-points): 8 s on 4 vCPUs (AMD EPYC).", "Our DFT code, r²SCAN DFPT Γ-point phonons, permittivity and Born charges with their ground state (12 atoms, 4×4×4 k-mesh, further k-points of its own for the field's response): 8 s on 16 vCPUs (AMD EPYC).", "pydefect, finite-size charge corrections, 26 runs: 2 to 3 s each on 4 vCPUs, summing to 64 s.", "Its runs, timed or not, include those on the perfect crystal, and the semilocal search for the defect's structures."]}}